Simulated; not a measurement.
{"material": "Tb on ZnSe(110)", "family": "semiconductors under one contact", "design": {"semiconductor": "ZnSe", "face": "(110)", "contact": "Tb"}, "name": "Tb on ZnSe(110)", "semiconductor": "ZnSe", "semiconductor_face": "(110)", "contact": "Tb", "contact_structure": "hcp", "contact_space_group": "P6_3/mmc", "spin": "none, so any magnetic order is left out", "terminating_element": null, "segregated_element": null, "method": "Periodic cells of alternating semiconductor and contact, each with two interfaces and its own orientation of the contact, which takes the strain. The learned potential PET-MAD chose each cell's endings and arrangement. Our DFT code then relaxed all but the semiconductor's middle in r²SCAN (PAW, 480 eV). A barrier joins r²SCAN's Fermi level to the bulk's HSE06 band edges through the electrostatic potential in that middle, with spin–orbit coupling in the valence edge. It and the interface energy are means of the cell's two interfaces. The interface energy is against the bulk semiconductor and the strained contact, whose strain energy is the learned potential's, at the chemical potentials given, which are in the middle of any range that is left free, and against the pure element for any added atoms. That with no reservoir has each cell at the potentials that favour it least, of those that the two crystals allow. A relaxation has settled once its forces are under 0.12 eV/Å and the next step promises under 0.03 eV, or once they are under 0.35 eV/Å and two steps have gained under 0.03 eV.", "check_against_measurements": {"summary": "The calculated electron barriers were compared with 84 published values, for cleanly laid metals and a few silicides on 16 semiconductors, and their difference between two semiconductors under one contact was 0.42 eV off (root mean square), or 0.38 eV without two partly finished cases. Diamond, SiC, GaN and ZnO were then set aside, as their barriers had been 0.6 to 1.2 eV off in separate checks of changing the contact, and on the other eleven it was 0.30 eV off, against 0.58 eV for predicting none, with barriers that were 0.16 eV too low on average, and nearly 0.4 eV on ZnS, ZnTe and CdTe. The difference between two contacts on one III–V crystal was worse than predicting none, and so was that between two nitrides or other such compounds on Si or Ge. On Ge, counting a later comparison, six of the seven contacts that were calculated under 0.35 eV measure 0.49 to 0.60. The ordered alloys, InAs, GaSb, AlSb, AlP, BP, BAs, BeTe, CdSe, the polar faces of CdS, compound contacts on any of these but Si and Ge, hole barriers, interface energies and the effect of changing the face are unchecked.", "properties": {"electron barrier": {"bar": "missed, with an error in a change of 0.42 eV, against a bar of 0.40 and 1.50 for predicting no change, once two partly finished cases are counted", "least_change_taken_as_resolved": "0.45 eV"}}, "failed": {"a barrier's change between two contacts on one III–V crystal": "an error in a change of 0.22 eV, against a bar of 0.40 and 0.17 for predicting no change", "a barrier's change between two nitrides or other such compounds on Si or Ge": "an error in a change of 0.36 eV, against a bar of 0.40 and 0.26 for predicting no change"}}, "known_limit": "Where our DFT code holds a lanthanide's 4f shell in the core, it uses pslibrary's PAW files with an added f projector. That projector was set by agreement with VASP, so a repeat in VASP isn't wholly independent.", "notes": ["the 4f electrons of Tb are held in the core, as for a trivalent atom", "every interface is clean and at 0 K; the search lets the outer 3 to 4 Å of each crystal mix, which for a reactive metal can take up most or all of the contact, as that may be only 11 Å thick", "the search is short and can miss the lowest arrangement, and the barriers have no image lowering or band bending", "the k-mesh is shifted to leave out the zone's centre, so states at a band's very edge aren't sampled; a negative barrier means that the Fermi level lies in the band, and its size is rough", "VASP supplied the band edges' small steps from the k-mesh to the true extrema, and the spin–orbit shift", "the learned potential was given Y in place of Tb"], "caution": "Some of these results are doubtful; see the notes after them.", "electron_barrier_eV": 0.23, "hole_barrier_eV": 2.06, "hse06_band_gap_eV": 2.29, "interface_energy_J_per_m2": -2.98, "interface_energy_with_no_reservoir_J_per_m2": -2.47, "values_are": "means over the cells", "cells_without_a_result": 0, "barrier_standard_error_eV": 0.1, "barrier_standard_error_is": "from the 0.14 eV by which such a contact's cells usually scatter", "chemical_potentials_against_the_elements_eV": {"Zn": -0.85, "Se": -0.85, "Tb": 0.0}, "cells": [{"contact_face": "(0001)", "contact_strains_percent": [5.5, -6.9], "area_angstrom2": 90.8, "formula": "Se62Tb38Zn55", "electron_barrier_eV": 0.14, "hole_barrier_eV": 2.16, "interface_energy_J_per_m2": -3.17, "k_mesh": [4, 2, 1], "largest_force_eV_per_angstrom": 0.069, "relaxation_settled": true, "thickest_mixed_layer_angstrom": 7.2, "contact_atoms": 38, "contact_atoms_over_3.6_angstrom_from_the_semiconductors": 4, "structure_from_the_learned_potential": {"lattice_angstrom": [[4.007, 5.667, 0.0], [-12.022, 5.667, 0.0], [-4.47, -2.575, 42.149]], "species": ["Se", "Tb", "Tb", "Tb", "Tb", "Tb", "Tb", "Tb", "Zn", "Se", "Se", "Tb", "Se", "Zn", "Zn", "Zn", "Tb", "Tb", "Se", "Se", "Tb", "Tb", "Tb", "Se", "Se", "Tb", "Zn", "Zn", "Se", "Se", "Se", "Se", "Zn", "Zn", "Zn", "Se", "Zn", "Zn", "Zn", "Zn", "Se", "Zn", "Se", "Se", "Se", "Se", "Se", "Se", "Se", "Zn", "Zn", "Zn", "Zn", "Se", "Se", "Se", "Se", "Zn", "Zn", "Zn", "Zn", "Se", "Se", "Se", "Se", "Zn", "Zn", "Zn", "Zn", "Se", "Se", "Se", "Se", "Zn", "Zn", "Zn", "Zn", "Se", "Se", "Se", "Se", "Zn", "Zn", "Zn", "Zn", "Se", "Se", "Se", "Se", "Zn", "Zn", "Zn", "Zn", "Se", "Se", "Se", "Se", "Zn", "Zn", "Zn", "Zn", "Se", "Se", "Se", "Se", "Zn", "Zn", "Zn", "Zn", "Zn", "Zn", "Zn", "Se", "Zn", "Se", "Se", "Se", "Zn", "Se", "Se", "Tb", "Tb", "Tb", "Se", "Se", "Se", "Se", "Tb", "Tb", "Tb", "Zn", "Tb", "Tb", "Zn", "Zn", "Zn", "Se", "Se", "Se", "Tb", "Tb", "Tb", "Tb", "Tb", "Tb", "Tb", "Tb", "Tb", "Tb", "Tb", "Tb", "Tb", "Tb", "Tb", "Tb"], "cartesian_positions_angstrom": [[0.326, 5.778, -19.539], [-1.765, 9.574, -18.163], [-6.079, 9.776, -18.385], [-1.65, 3.906, -18.201], [2.402, 3.639, -18.088], [-7.47, 6.647, -17.207], [-3.535, 6.742, -16.734], [0.173, 1.12, -16.531], [-4.038, 9.565, -16.437], [-3.688, 3.944, -16.154], [0.248, 4.043, -16.198], [0.341, 6.842, -16.88], [-5.671, 6.682, -14.902], [-9.778, 5.107, -15.215], [-7.654, 9.368, -15.893], [-9.265, 7.438, -15.104], [-6.03, 4.035, -14.401], [-1.699, 4.129, -14.119], [-1.77, 1.351, -14.327], [-1.719, 6.907, -14.385], [-6.35, 8.567, -13.072], [2.148, 4.277, -14.154], [-11.247, 6.742, -12.789], [-8.067, 4.474, -12.314], [-4.07, 4.186, -12.188], [0.21, 6.98, -12.238], [-2.302, 8.929, -11.286], [0.283, 3.98, -11.959], [-8.354, 9.981, -11.802], [-6.024, 7.192, -10.298], [-10.097, 7.094, -10.146], [-1.965, 1.544, -10.036], [-8.022, 5.769, -10.053], [0.339, 5.276, -9.943], [-4.081, 5.72, -10.089], [-1.933, 6.992, -10.017], [-8.075, 11.368, -9.745], [-5.978, 8.436, -8.091], [-10.021, 8.434, -8.018], [-1.998, 8.52, -7.971], [-8.017, 4.268, -8.102], [-2.055, 2.85, -7.982], [-4.03, 4.303, -8.085], [-8.012, 9.822, -7.944], [0.008, 4.167, -7.877], [-6.011, 7.084, -6.011], [-2.004, 7.084, -6.011], [-10.018, 7.084, -6.011], [-2.004, 1.417, -6.011], [-8.014, 5.667, -6.011], [-4.007, 5.667, -6.011], [-8.014, 11.334, -6.011], [0.0, 5.667, -6.011], [-8.014, 4.25, -4.007], [-4.007, 4.25, -4.007], [-8.014, 9.918, -4.007], [0.0, 4.25, -4.007], [-6.011, 8.501, -4.007], [-2.004, 8.501, -4.007], [-10.018, 8.501, -4.007], [-2.004, 2.834, -4.007], [-6.011, 7.084, -2.004], [-2.004, 7.084, -2.004], [-10.018, 7.084, -2.004], [-2.004, 1.417, -2.004], [-8.014, 5.667, -2.004], [-4.007, 5.667, -2.004], [0.0, 0.0, -2.004], [0.0, 5.667, -2.004], [-8.014, 4.25, 0.0], [-4.007, 4.25, 0.0], [-8.014, 9.918, 0.0], [0.0, 4.25, 0.0], [-6.011, 8.501, 0.0], [-2.004, 8.501, 0.0], [-10.018, 8.501, 0.0], [-2.004, 2.834, 0.0], [-6.011, 7.084, 2.004], [-2.004, 7.084, 2.004], [-10.018, 7.084, 2.004], [-2.004, 1.417, 2.004], [-8.014, 5.667, 2.004], [-4.007, 5.667, 2.004], [-8.014, 11.334, 2.004], [0.0, 5.667, 2.004], [-8.014, 4.25, 4.007], [-4.007, 4.25, 4.007], [-8.014, 9.918, 4.007], [0.0, 4.25, 4.007], [-6.011, 8.501, 4.007], [-2.004, 8.501, 4.007], [2.004, 2.834, 4.007], [-2.004, 2.834, 4.007], [-6.011, 7.084, 6.011], [-2.004, 7.084, 6.011], [-10.018, 7.084, 6.011], [-2.004, 1.417, 6.011], [-8.014, 5.667, 6.011], [-4.007, 5.667, 6.011], [-8.014, 11.334, 6.011], [0.0, 5.667, 6.011], [-4.009, 4.218, 7.959], [-8.006, 4.23, 8.006], [-8.028, 9.897, 8.003], [-0.002, 4.268, 8.074], [-10.025, 8.513, 7.976], [-2.002, 8.449, 8.011], [-2.025, 2.829, 8.023], [-5.996, 8.482, 8.028], [0.003, 6.056, 9.672], [-7.987, 5.833, 9.807], [-8.051, 11.322, 9.945], [-5.922, 7.104, 10.076], [-4.148, 5.286, 10.21], [-2.106, 7.053, 10.101], [-10.08, 7.135, 10.074], [-1.995, 1.572, 10.245], [-5.441, 3.51, 11.288], [-7.917, 9.7, 11.873], [-7.708, 4.606, 12.073], [-2.639, 3.467, 12.49], [-10.037, 5.917, 12.604], [-6.5, 7.286, 12.924], [-0.027, 4.164, 13.167], [-3.598, 6.353, 13.565], [-5.055, 3.107, 13.761], [-2.287, 1.331, 14.56], [-8.978, 10.076, 14.402], [-1.026, 6.197, 14.898], [-3.754, 9.077, 14.755], [-8.935, 7.277, 14.841], [0.175, 2.294, 15.328], [-4.725, 5.135, 15.826], [-10.256, 5.237, 15.659], [-6.551, 8.391, 15.89], [-7.41, 5.973, 16.146], [-2.211, 4.32, 16.914], [-1.678, 8.317, 16.934], [1.62, 4.272, 16.83], [1.515, 7.053, 17.597], [-9.588, 7.271, 17.882], [-8.0, 4.156, 18.413], [-7.842, 10.216, 18.237], [-6.036, 7.055, 18.637], [-2.365, 6.586, 18.977], [-0.182, 3.92, 18.909], [-4.271, 3.816, 19.24], [-2.881, 9.328, 21.804], [-4.444, 6.119, 21.59], [-8.346, 6.642, 21.027], [-0.068, 1.177, 20.724], [-3.653, 1.011, 20.92], [-6.322, 9.52, 21.51], [2.191, 3.999, 21.609], [-1.444, 4.029, 22.206]]}, "structure_relaxed_in_r2scan": {"lattice_angstrom": [[4.007, 5.667, 0.0], [-12.022, 5.667, 0.0], [-4.537, -2.579, 42.103]], "species": ["Se", "Tb", "Tb", "Tb", "Tb", "Tb", "Tb", "Tb", "Zn", "Se", "Se", "Tb", "Se", "Zn", "Zn", "Zn", "Tb", "Tb", "Se", "Se", "Tb", "Tb", "Tb", "Se", "Se", "Tb", "Zn", "Zn", "Se", "Se", "Se", "Se", "Zn", "Zn", "Zn", "Se", "Zn", "Zn", "Zn", "Zn", "Se", "Zn", "Se", "Se", "Se", "Se", "Se", "Se", "Se", "Zn", "Zn", "Zn", "Zn", "Se", "Se", "Se", "Se", "Zn", "Zn", "Zn", "Zn", "Se", "Se", "Se", "Se", "Zn", "Zn", "Zn", "Zn", "Se", "Se", "Se", "Se", "Zn", "Zn", "Zn", "Zn", "Se", "Se", "Se", "Se", "Zn", "Zn", "Zn", "Zn", "Se", "Se", "Se", "Se", "Zn", "Zn", "Zn", "Zn", "Se", "Se", "Se", "Se", "Zn", "Zn", "Zn", "Zn", "Se", "Se", "Se", "Se", "Zn", "Zn", "Zn", "Zn", "Zn", "Zn", "Zn", "Se", "Zn", "Se", "Se", "Se", "Zn", "Se", "Se", "Tb", "Tb", "Tb", "Se", "Se", "Se", "Se", "Tb", "Tb", "Tb", "Zn", "Tb", "Tb", "Zn", "Zn", "Zn", "Se", "Se", "Se", "Tb", "Tb", "Tb", "Tb", "Tb", "Tb", "Tb", "Tb", "Tb", "Tb", "Tb", "Tb", "Tb", "Tb", "Tb", "Tb"], "cartesian_positions_angstrom": [[0.392, 5.79, -19.508], [-1.905, 9.693, -18.128], [-6.138, 9.883, -18.405], [-1.663, 3.957, -18.207], [2.394, 3.667, -18.096], [-7.302, 6.765, -17.1], [-3.495, 6.85, -16.876], [0.112, 1.182, -16.587], [-4.214, 9.704, -16.282], [-3.765, 4.039, -16.218], [0.255, 4.078, -16.228], [0.302, 6.905, -16.818], [-5.504, 6.763, -14.852], [-9.942, 5.133, -14.936], [-7.648, 9.391, -15.912], [-9.274, 7.398, -15.151], [-5.979, 4.104, -14.375], [-1.756, 4.155, -14.283], [-1.754, 1.358, -14.334], [-1.734, 6.962, -14.436], [-6.308, 8.565, -12.99], [2.177, 4.262, -14.216], [-11.299, 6.73, -12.736], [-7.984, 4.464, -12.237], [-3.988, 4.199, -12.162], [0.197, 6.994, -12.325], [-2.179, 8.953, -11.269], [0.216, 4.016, -12.081], [-8.427, 9.927, -11.781], [-6.0, 7.187, -10.241], [-10.074, 7.033, -10.096], [-1.935, 1.52, -10.077], [-7.988, 5.727, -10.05], [0.244, 5.288, -10.012], [-4.055, 5.7, -10.114], [-1.915, 6.993, -9.987], [-8.085, 11.314, -9.765], [-5.966, 8.439, -8.1], [-10.038, 8.425, -8.051], [-1.992, 8.519, -7.992], [-8.007, 4.265, -8.053], [-2.042, 2.822, -8.04], [-4.016, 4.295, -8.067], [-8.014, 9.807, -7.922], [0.008, 4.177, -7.907], [-6.011, 7.084, -6.011], [-2.004, 7.084, -6.011], [-10.018, 7.084, -6.011], [-2.004, 1.417, -6.011], [-8.014, 5.667, -6.011], [-4.007, 5.667, -6.011], [-8.014, 11.334, -6.011], [0.0, 5.667, -6.011], [-8.014, 4.25, -4.007], [-4.007, 4.25, -4.007], [-8.014, 9.918, -4.007], [0.0, 4.25, -4.007], [-6.011, 8.501, -4.007], [-2.004, 8.501, -4.007], [-10.018, 8.501, -4.007], [-2.004, 2.834, -4.007], [-6.011, 7.084, -2.004], [-2.004, 7.084, -2.004], [-10.018, 7.084, -2.004], [-2.004, 1.417, -2.004], [-8.014, 5.667, -2.004], [-4.007, 5.667, -2.004], [0.0, 0.0, -2.004], [0.0, 5.667, -2.004], [-8.014, 4.25, 0.0], [-4.007, 4.25, 0.0], [-8.014, 9.918, 0.0], [0.0, 4.25, 0.0], [-6.011, 8.501, 0.0], [-2.004, 8.501, 0.0], [-10.018, 8.501, 0.0], [-2.004, 2.834, 0.0], [-6.011, 7.084, 2.004], [-2.004, 7.084, 2.004], [-10.018, 7.084, 2.004], [-2.004, 1.417, 2.004], [-8.014, 5.667, 2.004], [-4.007, 5.667, 2.004], [-8.014, 11.334, 2.004], [0.0, 5.667, 2.004], [-8.014, 4.25, 4.007], [-4.007, 4.25, 4.007], [-8.014, 9.918, 4.007], [0.0, 4.25, 4.007], [-6.011, 8.501, 4.007], [-2.004, 8.501, 4.007], [2.004, 2.834, 4.007], [-2.004, 2.834, 4.007], [-6.011, 7.084, 6.011], [-2.004, 7.084, 6.011], [-10.018, 7.084, 6.011], [-2.004, 1.417, 6.011], [-8.014, 5.667, 6.011], [-4.007, 5.667, 6.011], [-8.014, 11.334, 6.011], [0.0, 5.667, 6.011], [-4.014, 4.211, 7.936], [-8.01, 4.231, 7.989], [-8.03, 9.9, 7.984], [-0.003, 4.273, 8.062], [-10.026, 8.507, 8.008], [-2.01, 8.443, 8.043], [-2.027, 2.826, 8.055], [-5.997, 8.48, 8.051], [0.001, 6.066, 9.688], [-8.003, 5.806, 9.833], [-8.049, 11.299, 9.962], [-5.94, 7.09, 10.043], [-4.184, 5.309, 10.184], [-2.111, 7.067, 10.124], [-10.084, 7.122, 10.05], [-1.988, 1.569, 10.232], [-5.474, 3.548, 11.317], [-7.887, 9.707, 11.838], [-7.703, 4.626, 12.046], [-2.607, 3.48, 12.55], [-10.056, 5.97, 12.654], [-6.488, 7.283, 12.95], [0.031, 4.111, 13.153], [-3.58, 6.301, 13.575], [-5.078, 3.072, 13.708], [-2.251, 1.359, 14.536], [-8.95, 10.107, 14.394], [-0.988, 6.168, 14.87], [-3.754, 9.097, 14.757], [-8.845, 7.303, 14.844], [0.267, 2.254, 15.366], [-4.728, 5.105, 15.851], [-10.234, 5.252, 15.668], [-6.508, 8.391, 15.894], [-7.382, 5.967, 16.145], [-2.171, 4.379, 16.92], [-1.503, 8.232, 16.945], [1.62, 4.302, 16.813], [1.476, 7.119, 17.536], [-9.53, 7.235, 17.912], [-7.967, 4.148, 18.477], [-7.876, 10.279, 18.289], [-6.051, 7.048, 18.702], [-2.447, 6.622, 19.047], [-0.143, 3.926, 18.923], [-4.26, 3.78, 19.341], [-2.941, 9.262, 21.761], [-4.604, 6.109, 21.666], [-8.398, 6.599, 21.06], [-0.13, 1.212, 20.718], [-3.666, 0.98, 20.901], [-6.31, 9.596, 21.466], [2.283, 3.969, 21.521], [-1.472, 4.069, 22.179]]}}, {"contact_face": "(0001)", "contact_strains_percent": [3.8, -5.3], "area_angstrom2": 113.5, "formula": "Se68Tb48Zn60", "electron_barrier_eV": 0.32, "hole_barrier_eV": 1.97, "interface_energy_J_per_m2": -2.79, "rough_electron_barriers_at_the_semiconductors_upper_and_lower_faces_from_the_field_in_its_middle_eV": [0.48, 0.16], "depth_of_the_deepest_atom_whose_bonding_differs_from_the_bulks_angstrom": 3.9, "k_mesh": [4, 2, 1], "largest_force_eV_per_angstrom": 0.061, "relaxation_settled": true, "thickest_mixed_layer_angstrom": 5.1, "contact_atoms": 48, "contact_atoms_over_3.6_angstrom_from_the_semiconductors": 10, "structure_from_the_learned_potential": {"lattice_angstrom": [[-8.015, 5.667, 0.0], [-4.007, -11.334, 0.0], [-2.368, -3.737, 38.531]], "species": ["Tb", "Tb", "Tb", "Tb", "Tb", "Tb", "Tb", "Tb", "Tb", "Tb", "Zn", "Zn", "Se", "Zn", "Se", "Zn", "Se", "Se", "Tb", "Tb", "Tb", "Tb", "Tb", "Tb", "Tb", "Se", "Se", "Se", "Se", "Zn", "Se", "Tb", "Se", "Zn", "Zn", "Zn", "Se", "Se", "Zn", "Zn", "Se", "Se", "Se", "Se", "Se", "Se", "Se", "Zn", "Zn", "Zn", "Zn", "Zn", "Se", "Se", "Se", "Se", "Se", "Zn", "Zn", "Zn", "Zn", "Zn", "Se", "Se", "Se", "Se", "Se", "Zn", "Zn", "Zn", "Zn", "Zn", "Se", "Se", "Se", "Se", "Se", "Zn", "Zn", "Zn", "Zn", "Zn", "Se", "Se", "Se", "Se", "Se", "Zn", "Zn", "Zn", "Zn", "Zn", "Se", "Se", "Se", "Se", "Se", "Zn", "Zn", "Zn", "Zn", "Zn", "Se", "Se", "Se", "Se", "Se", "Zn", "Zn", "Zn", "Zn", "Zn", "Se", "Se", "Se", "Zn", "Zn", "Zn", "Se", "Zn", "Se", "Zn", "Zn", "Zn", "Se", "Se", "Se", "Zn", "Se", "Tb", "Tb", "Zn", "Zn", "Zn", "Tb", "Se", "Se", "Tb", "Se", "Zn", "Se", "Tb", "Tb", "Zn", "Tb", "Tb", "Tb", "Tb", "Zn", "Se", "Se", "Zn", "Se", "Se", "Se", "Se", "Tb", "Tb", "Tb", "Tb", "Tb", "Tb", "Tb", "Tb", "Tb", "Tb", "Tb", "Tb", "Tb", "Tb", "Tb", "Tb", "Tb", "Tb", "Tb", "Tb"], "cartesian_positions_angstrom": [[-3.865, -4.291, -15.704], [-7.532, -2.752, -15.462], [-1.192, -1.796, -15.429], [-5.932, -9.618, -15.232], [-5.668, 2.748, -15.226], [-10.353, -5.181, -15.164], [-3.172, -7.594, -14.852], [-4.576, -0.684, -14.839], [-6.853, -6.119, -14.831], [-8.584, 0.546, -14.675], [-5.413, -3.505, -13.441], [-2.799, -3.379, -13.308], [-2.336, -0.292, -13.034], [-6.268, 0.939, -13.018], [-5.436, -7.676, -12.905], [-6.647, -1.373, -12.86], [-9.11, -6.565, -12.76], [-9.724, -1.284, -12.481], [-7.919, 3.325, -12.354], [-3.786, 2.176, -12.129], [-8.124, -3.762, -12.103], [-4.09, -9.972, -12.035], [-4.041, -5.544, -11.491], [-4.362, -1.71, -11.036], [-8.09, 0.019, -10.631], [-2.031, -3.572, -10.46], [-6.057, 1.973, -10.276], [-5.989, -4.033, -10.196], [-10.112, -3.865, -10.067], [-0.698, -0.604, -10.082], [-2.161, 1.373, -9.944], [-9.843, -6.538, -9.957], [-4.005, -6.875, -8.228], [-5.828, -8.474, -7.994], [-6.036, -2.845, -7.968], [-2.095, -2.821, -7.965], [-4.064, -1.371, -8.133], [-8.003, -1.333, -8.093], [-5.808, 2.769, -7.867], [-10.104, -2.637, -7.857], [-7.901, -7.049, -8.043], [-7.934, 4.176, -7.893], [-6.011, -4.25, -6.011], [-6.011, 1.417, -6.011], [-2.004, -4.25, -6.011], [-6.011, -9.918, -6.011], [-10.018, -4.25, -6.011], [-4.007, 0.0, -6.011], [-8.014, -5.667, -6.011], [0.0, 0.0, -6.011], [-4.007, -5.667, -6.011], [-8.014, 0.0, -6.011], [-4.007, -1.417, -4.007], [-8.014, -7.084, -4.007], [-8.014, 4.25, -4.007], [-4.007, -7.084, -4.007], [-8.014, -1.417, -4.007], [-6.011, -8.501, -4.007], [-6.011, -2.834, -4.007], [-10.018, -2.834, -4.007], [-2.004, -2.834, -4.007], [-6.011, 2.834, -4.007], [-6.011, -9.918, -2.004], [-6.011, -4.25, -2.004], [-10.018, -4.25, -2.004], [-2.004, -4.25, -2.004], [-6.011, 1.417, -2.004], [-4.007, -5.667, -2.004], [-4.007, 0.0, -2.004], [-8.014, 0.0, -2.004], [-4.007, -11.334, -2.004], [-8.014, -5.667, -2.004], [-4.007, -7.084, 0.0], [-4.007, -1.417, 0.0], [-8.014, -1.417, 0.0], [-8.014, 4.25, 0.0], [-8.014, -7.084, 0.0], [-2.004, -2.834, 0.0], [-6.011, -8.501, 0.0], [-6.011, 2.834, 0.0], [-10.018, -2.834, 0.0], [-6.011, -2.834, 0.0], [-2.004, -4.25, 2.004], [-6.011, -9.918, 2.004], [-6.011, 1.417, 2.004], [-10.018, -4.25, 2.004], [-6.011, -4.25, 2.004], [-4.007, -11.334, 2.004], [-4.007, -5.667, 2.004], [-8.014, -5.667, 2.004], [-8.014, 0.0, 2.004], [-4.007, 0.0, 2.004], [-8.014, 4.25, 4.007], [-4.007, -7.084, 4.007], [-8.014, -7.084, 4.007], [-8.014, -1.417, 4.007], [-4.007, -1.417, 4.007], [-10.018, -2.834, 4.007], [-2.004, -2.834, 4.007], [-6.011, -2.834, 4.007], [-6.011, 2.834, 4.007], [-6.011, -8.501, 4.007], [-10.018, -4.25, 6.011], [-2.004, -4.25, 6.011], [-6.011, -4.25, 6.011], [-6.011, 1.417, 6.011], [-6.011, -9.918, 6.011], [-8.014, 0.0, 6.011], [-4.007, -11.334, 6.011], [-4.007, 0.0, 6.011], [-8.014, -5.667, 6.011], [-4.007, -5.667, 6.011], [-7.999, -7.032, 8.014], [-3.975, -7.066, 8.017], [-3.954, -1.393, 8.112], [-6.009, -8.475, 7.876], [-6.003, -2.73, 7.911], [-9.932, -2.756, 7.896], [-8.126, 4.285, 8.084], [-6.111, 2.946, 7.938], [-7.996, -1.324, 8.179], [-1.968, -3.199, 8.226], [-8.045, -5.536, 9.902], [-2.229, -5.081, 9.917], [-5.882, -9.726, 9.94], [-5.868, -4.203, 10.053], [-9.93, -4.068, 10.107], [-7.936, 5.516, 10.332], [-5.901, 2.172, 10.271], [-3.694, -2.559, 10.569], [-4.876, -7.06, 10.681], [-9.01, -1.537, 10.758], [-6.986, -2.812, 11.921], [-6.801, 3.909, 12.031], [-3.659, 2.135, 12.036], [-7.392, -6.419, 12.207], [-1.459, -3.21, 12.201], [-7.14, 0.824, 12.31], [-4.241, -0.559, 12.493], [-2.646, -6.194, 12.365], [-4.691, -8.971, 12.946], [-10.054, -4.367, 13.018], [-1.243, -0.544, 13.349], [-8.461, -1.609, 13.334], [-5.504, -6.726, 14.506], [-2.157, -4.398, 14.695], [-5.732, 3.49, 14.8], [-5.667, -1.488, 14.784], [-10.509, -1.622, 14.834], [-3.333, 1.985, 15.283], [-7.229, 1.093, 15.311], [-8.43, -2.983, 15.35], [-11.471, -5.587, 15.55], [-4.905, -4.092, 15.51], [-8.065, -5.774, 15.649], [-2.47, -1.716, 15.576], [-1.751, 0.41, 17.314], [-10.88, -3.214, 17.262], [-8.205, -0.875, 17.367], [-6.725, -7.664, 17.645], [-3.683, -5.651, 17.57], [-8.555, 2.72, 17.524], [-6.975, -4.101, 17.663], [-5.291, 1.275, 17.563], [-4.114, -2.174, 17.829], [-9.918, -6.34, 17.996], [-2.163, -1.805, 20.515], [-6.665, 2.703, 20.532], [-3.347, 1.385, 20.387], [-9.502, 0.511, 20.284], [-6.121, -0.781, 20.379], [-4.25, -7.523, 20.258], [-8.931, -3.089, 20.488], [-5.074, -4.096, 20.565], [-11.855, -5.096, 20.55], [-7.726, -6.302, 20.532]]}, "structure_relaxed_in_r2scan": {"lattice_angstrom": [[-8.015, 5.667, 0.0], [-4.007, -11.334, 0.0], [-2.271, -3.737, 38.524]], "species": ["Tb", "Tb", "Tb", "Tb", "Tb", "Tb", "Tb", "Tb", "Tb", "Tb", "Zn", "Zn", "Se", "Zn", "Se", "Zn", "Se", "Se", "Tb", "Tb", "Tb", "Tb", "Tb", "Tb", "Tb", "Se", "Se", "Se", "Se", "Zn", "Se", "Tb", "Se", "Zn", "Zn", "Zn", "Se", "Se", "Zn", "Zn", "Se", "Se", "Se", "Se", "Se", "Se", "Se", "Zn", "Zn", "Zn", "Zn", "Zn", "Se", "Se", "Se", "Se", "Se", "Zn", "Zn", "Zn", "Zn", "Zn", "Se", "Se", "Se", "Se", "Se", "Zn", "Zn", "Zn", "Zn", "Zn", "Se", "Se", "Se", "Se", "Se", "Zn", "Zn", "Zn", "Zn", "Zn", "Se", "Se", "Se", "Se", "Se", "Zn", "Zn", "Zn", "Zn", "Zn", "Se", "Se", "Se", "Se", "Se", "Zn", "Zn", "Zn", "Zn", "Zn", "Se", "Se", "Se", "Se", "Se", "Zn", "Zn", "Zn", "Zn", "Zn", "Se", "Se", "Se", "Zn", "Zn", "Zn", "Se", "Zn", "Se", "Zn", "Zn", "Zn", "Se", "Se", "Se", "Zn", "Se", "Tb", "Tb", "Zn", "Zn", "Zn", "Tb", "Se", "Se", "Tb", "Se", "Zn", "Se", "Tb", "Tb", "Zn", "Tb", "Tb", "Tb", "Tb", "Zn", "Se", "Se", "Zn", "Se", "Se", "Se", "Se", "Tb", "Tb", "Tb", "Tb", "Tb", "Tb", "Tb", "Tb", "Tb", "Tb", "Tb", "Tb", "Tb", "Tb", "Tb", "Tb", "Tb", "Tb", "Tb", "Tb"], "cartesian_positions_angstrom": [[-4.038, -4.209, -15.914], [-7.57, -2.685, -15.477], [-1.213, -1.751, -15.506], [-5.897, -9.555, -15.354], [-5.703, 2.845, -15.245], [-10.384, -5.103, -15.273], [-3.183, -7.499, -14.96], [-4.608, -0.557, -14.925], [-6.853, -6.062, -14.808], [-8.662, 0.636, -14.747], [-5.423, -3.386, -13.537], [-2.874, -3.298, -13.511], [-2.346, -0.249, -13.08], [-6.323, 1.025, -13.059], [-5.409, -7.66, -12.932], [-6.61, -1.295, -12.792], [-9.228, -6.484, -12.787], [-9.616, -1.256, -12.617], [-8.028, 3.328, -12.346], [-3.804, 2.207, -12.2], [-8.056, -3.691, -12.04], [-4.058, -9.995, -12.127], [-3.932, -5.42, -11.751], [-4.295, -1.751, -11.096], [-8.082, 0.002, -10.599], [-2.017, -3.589, -10.371], [-6.105, 2.035, -10.312], [-5.928, -4.109, -10.189], [-10.14, -3.807, -10.088], [-0.664, -0.551, -10.049], [-2.174, 1.376, -9.984], [-9.761, -6.492, -9.978], [-4.009, -6.893, -8.151], [-5.822, -8.497, -8.039], [-5.996, -2.883, -8.029], [-2.104, -2.831, -7.989], [-4.062, -1.367, -8.113], [-7.982, -1.37, -8.05], [-5.854, 2.746, -7.909], [-10.103, -2.635, -7.872], [-7.911, -7.084, -7.989], [-7.944, 4.191, -7.886], [-6.011, -4.25, -6.011], [-6.011, 1.417, -6.011], [-2.004, -4.25, -6.011], [-6.011, -9.918, -6.011], [-10.018, -4.25, -6.011], [-4.007, 0.0, -6.011], [-8.014, -5.667, -6.011], [0.0, 0.0, -6.011], [-4.007, -5.667, -6.011], [-8.014, 0.0, -6.011], [-4.007, -1.417, -4.007], [-8.014, -7.084, -4.007], [-8.014, 4.25, -4.007], [-4.007, -7.084, -4.007], [-8.014, -1.417, -4.007], [-6.011, -8.501, -4.007], [-6.011, -2.834, -4.007], [-10.018, -2.834, -4.007], [-2.004, -2.834, -4.007], [-6.011, 2.834, -4.007], [-6.011, -9.918, -2.004], [-6.011, -4.25, -2.004], [-10.018, -4.25, -2.004], [-2.004, -4.25, -2.004], [-6.011, 1.417, -2.004], [-4.007, -5.667, -2.004], [-4.007, 0.0, -2.004], [-8.014, 0.0, -2.004], [-4.007, -11.334, -2.004], [-8.014, -5.667, -2.004], [-4.007, -7.084, 0.0], [-4.007, -1.417, 0.0], [-8.014, -1.417, 0.0], [-8.014, 4.25, 0.0], [-8.014, -7.084, 0.0], [-2.004, -2.834, 0.0], [-6.011, -8.501, 0.0], [-6.011, 2.834, 0.0], [-10.018, -2.834, 0.0], [-6.011, -2.834, 0.0], [-2.004, -4.25, 2.004], [-6.011, -9.918, 2.004], [-6.011, 1.417, 2.004], [-10.018, -4.25, 2.004], [-6.011, -4.25, 2.004], [-4.007, -11.334, 2.004], [-4.007, -5.667, 2.004], [-8.014, -5.667, 2.004], [-8.014, 0.0, 2.004], [-4.007, 0.0, 2.004], [-8.014, 4.25, 4.007], [-4.007, -7.084, 4.007], [-8.014, -7.084, 4.007], [-8.014, -1.417, 4.007], [-4.007, -1.417, 4.007], [-10.018, -2.834, 4.007], [-2.004, -2.834, 4.007], [-6.011, -2.834, 4.007], [-6.011, 2.834, 4.007], [-6.011, -8.501, 4.007], [-10.018, -4.25, 6.011], [-2.004, -4.25, 6.011], [-6.011, -4.25, 6.011], [-6.011, 1.417, 6.011], [-6.011, -9.918, 6.011], [-8.014, 0.0, 6.011], [-4.007, -11.334, 6.011], [-4.007, 0.0, 6.011], [-8.014, -5.667, 6.011], [-4.007, -5.667, 6.011], [-8.034, -7.041, 7.984], [-3.967, -7.072, 7.984], [-3.996, -1.395, 8.197], [-6.031, -8.447, 7.861], [-6.006, -2.734, 7.925], [-9.932, -2.764, 7.915], [-8.18, 4.262, 8.052], [-6.147, 2.957, 7.948], [-8.007, -1.316, 8.148], [-2.109, -3.162, 8.261], [-8.097, -5.535, 9.894], [-2.239, -5.1, 9.945], [-5.889, -9.67, 9.91], [-5.964, -4.308, 9.885], [-10.026, -4.124, 10.017], [-7.995, 5.532, 10.264], [-5.892, 2.251, 10.282], [-3.897, -2.654, 10.812], [-4.915, -6.948, 10.637], [-8.835, -1.567, 10.794], [-6.69, -2.697, 12.045], [-6.849, 3.954, 11.952], [-3.62, 2.23, 12.003], [-7.549, -6.314, 12.281], [-1.373, -3.143, 12.146], [-7.104, 0.826, 12.295], [-4.111, -0.406, 12.526], [-2.656, -6.189, 12.331], [-4.687, -8.91, 12.908], [-10.013, -4.294, 12.912], [-1.22, -0.473, 13.312], [-8.55, -1.615, 13.27], [-5.537, -6.676, 14.472], [-2.134, -4.396, 14.605], [-5.67, 3.577, 14.719], [-5.646, -1.671, 14.572], [-10.544, -1.595, 14.897], [-3.262, 2.1, 15.31], [-7.133, 1.134, 15.218], [-8.409, -2.944, 15.319], [-11.42, -5.552, 15.478], [-4.81, -4.137, 15.563], [-8.023, -5.742, 15.728], [-2.46, -1.692, 15.532], [-1.682, 0.422, 17.311], [-10.761, -3.219, 17.28], [-8.15, -0.831, 17.305], [-6.677, -7.636, 17.751], [-3.583, -5.674, 17.6], [-8.494, 2.709, 17.459], [-6.873, -4.024, 17.608], [-5.21, 1.293, 17.499], [-3.995, -2.203, 17.834], [-9.926, -6.346, 17.952], [-1.955, -1.781, 20.409], [-6.569, 2.677, 20.506], [-3.336, 1.272, 20.383], [-9.475, 0.578, 20.271], [-6.125, -0.776, 20.3], [-4.187, -7.547, 20.273], [-8.857, -2.964, 20.47], [-5.066, -4.066, 20.526], [-11.751, -5.044, 20.477], [-7.768, -6.129, 20.436]]}}], "notes_on_the_results": {"notes": ["in cells 1 and 2 the two interfaces together are rich in the semiconductor's anions, as the search could choose among a face's endings and add atoms; a real contact with fewer to draw on could have another barrier", "at electron barriers under 0.22 eV the Fermi level is inside r²SCAN's own conduction band, whose electrons may hold the barrier up", "in all of its cells the two crystals have mixed, so the interface isn't abrupt: the barrier there is that of the mixed layer found, and not of the contact's own crystal and face, and the interface energy includes the heat of that reaction, as far as this thin cell and short search let it go", "the search could add or remove atoms at the chemical potentials given, as if from a reservoir, and the interface energy includes what that gained; had the two crystals been their only source, with pure elements left over, the same cells would give −2.47 J/m², or less if those elements reacted in turn", "in cell 1 the thin contact has sheared, changed its structure or lost its order, as most atoms in its middle have left its crystal's sites, and the interface energy includes what that gained", "the calculated gap is 0.2 to 0.4 eV narrower than the measured one"]}, "run_times": ["structure search with the learned potential PET-MAD, 3 runs (155 to 185 atoms): 534 to 875 s each on 16 vCPUs (AMD EPYC).", "r²SCAN relaxation in our DFT code (155 atoms): 467 s on 16 vCPUs (AMD EPYC).", "r²SCAN single point in our DFT code (155 atoms): 615 s on 60 vCPUs (Intel Xeon).", "r²SCAN relaxation in our DFT code (176 atoms): 415 s on 60 vCPUs (Intel Xeon).", "r²SCAN single point in our DFT code (176 atoms): 389 s on 60 vCPUs (Intel Xeon)."]}